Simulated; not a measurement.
{"series": "the band offsets of Al₀.₂₅Ga₀.₇₅N on GaN(0001) and of stacks of the same bonding, by the barrier's share of Al", "what_changes": "the barrier's share of Al", "about": "These values are gathered from the members' own records, and the series may have further members that aren't given here. A pair of members is compared in the methods that have both. The methods disagree on it if two put it in opposite orders, each by more than any stated margin, and it's otherwise too close to tell if one is within that margin. Signs are counted likewise. A percentage is null where the mean size is within the margin. Agreement between methods doesn't show that they're right.", "quantities": [{"quantity": "the barrier for holes at interface 1, in eV", "methods_and_checks": ["Plane-wave PAW DFT, with waves that fade out about a cutoff of 510 eV and end at 561, the one k-point (¼, ¼, ¼) and 0.01 eV of Gaussian smearing. The meta-GGA r²SCAN and the screened hybrid HSE06 each relaxed all the atoms, at a fixed lattice. A layer's band edges are calculated apart, in the same functional on a k-mesh, and lined up by the potential at its inner atoms. They are the bulk material's, and lack a thin layer's confinement, though a monolayer's are those of the lone sheet. A crystal's have r²SCAN's shift from spin–orbit coupling, which nothing else has, and a glass's lie in the tails of its bands. Against 7 measured valence offsets of heterojunctions, HSE06 was 0.12 eV off on average (23% of their size). That missed our marks, but beat predicting no change between like cases."], "members": [{"member": "25% (from GaN into Al₀.₂₅Ga₀.₇₅N)", "HSE06": 0.22, "HISS": 0.24, "TASK": 0.22, "r²SCAN": 0.21}, {"member": "50% (from GaN into Al₀.₅Ga₀.₅N)", "HSE06": 0.36, "HISS": 0.4, "TASK": 0.37, "r²SCAN": 0.35}], "agreement": {"margin": 0.05, "HISS against HSE06": {"on_each_member's_sign": {"agree": 2, "disagree": 0}, "on_each_pair's_order": {"agree": 1, "disagree": 0}, "mean_difference": 0.03, "mean_absolute_difference_as_percent_of_the_mean_size": 10.3, "mean_absolute_difference_in_changes_between_members_as_percent_of_their_mean_size": 14.3}, "TASK against HSE06": {"on_each_member's_sign": {"agree": 2, "disagree": 0}, "on_each_pair's_order": {"agree": 1, "disagree": 0}, "mean_difference": 0.005, "mean_absolute_difference_as_percent_of_the_mean_size": 1.7, "mean_absolute_difference_in_changes_between_members_as_percent_of_their_mean_size": 7.1}, "r²SCAN against HSE06": {"on_each_member's_sign": {"agree": 2, "disagree": 0}, "on_each_pair's_order": {"agree": 1, "disagree": 0}, "mean_difference": -0.01, "mean_absolute_difference_as_percent_of_the_mean_size": 3.4, "mean_absolute_difference_in_changes_between_members_as_percent_of_their_mean_size": 0.0}}}, {"quantity": "the barrier for electrons at interface 1, in eV", "methods_and_checks": ["Plane-wave PAW DFT, with waves that fade out about a cutoff of 510 eV and end at 561, the one k-point (¼, ¼, ¼) and 0.01 eV of Gaussian smearing. The meta-GGA r²SCAN and the screened hybrid HSE06 each relaxed all the atoms, at a fixed lattice. A layer's band edges are calculated apart, in the same functional on a k-mesh, and lined up by the potential at its inner atoms. They are the bulk material's, and lack a thin layer's confinement, though a monolayer's are those of the lone sheet. A crystal's have r²SCAN's shift from spin–orbit coupling, which nothing else has, and a glass's lie in the tails of its bands. Against 7 measured valence offsets of heterojunctions, HSE06 was 0.12 eV off on average (23% of their size). That missed our marks, but beat predicting no change between like cases."], "members": [{"member": "25% (from GaN into Al₀.₂₅Ga₀.₇₅N)", "HSE06": 0.29, "HISS": 0.3, "TASK": 0.34, "r²SCAN": 0.32}, {"member": "50% (from GaN into Al₀.₅Ga₀.₅N)", "HSE06": 0.58, "HISS": 0.61, "TASK": 0.69, "r²SCAN": 0.64}], "agreement": {"margin": 0.05, "HISS against HSE06": {"on_each_member's_sign": {"agree": 2, "disagree": 0}, "on_each_pair's_order": {"agree": 1, "disagree": 0}, "mean_difference": 0.02, "mean_absolute_difference_as_percent_of_the_mean_size": 4.6, "mean_absolute_difference_in_changes_between_members_as_percent_of_their_mean_size": 6.9}, "TASK against HSE06": {"on_each_member's_sign": {"agree": 2, "disagree": 0}, "on_each_pair's_order": {"agree": 1, "disagree": 0}, "mean_difference": 0.08, "mean_absolute_difference_as_percent_of_the_mean_size": 18.4, "mean_absolute_difference_in_changes_between_members_as_percent_of_their_mean_size": 20.7}, "r²SCAN against HSE06": {"on_each_member's_sign": {"agree": 2, "disagree": 0}, "on_each_pair's_order": {"agree": 1, "disagree": 0}, "mean_difference": 0.045, "mean_absolute_difference_as_percent_of_the_mean_size": 10.3, "mean_absolute_difference_in_changes_between_members_as_percent_of_their_mean_size": 10.3}}}, {"quantity": "the barrier for holes at interface 2, in eV", "methods_and_checks": ["Plane-wave PAW DFT, with waves that fade out about a cutoff of 510 eV and end at 561, the one k-point (¼, ¼, ¼) and 0.01 eV of Gaussian smearing. The meta-GGA r²SCAN and the screened hybrid HSE06 each relaxed all the atoms, at a fixed lattice. A layer's band edges are calculated apart, in the same functional on a k-mesh, and lined up by the potential at its inner atoms. They are the bulk material's, and lack a thin layer's confinement, though a monolayer's are those of the lone sheet. A crystal's have r²SCAN's shift from spin–orbit coupling, which nothing else has, and a glass's lie in the tails of its bands. Against 7 measured valence offsets of heterojunctions, HSE06 was 0.12 eV off on average (23% of their size). That missed our marks, but beat predicting no change between like cases."], "members": [{"member": "25% (from GaN into Al₀.₂₅Ga₀.₇₅N)", "HSE06": 0.21, "HISS": 0.24, "TASK": 0.22, "r²SCAN": 0.21}, {"member": "50% (from GaN into Al₀.₅Ga₀.₅N)", "HSE06": 0.34, "HISS": 0.39, "TASK": 0.36, "r²SCAN": 0.33}], "agreement": {"margin": 0.05, "HISS against HSE06": {"on_each_member's_sign": {"agree": 2, "disagree": 0}, "on_each_pair's_order": {"agree": 1, "disagree": 0}, "mean_difference": 0.04, "mean_absolute_difference_as_percent_of_the_mean_size": 14.5, "mean_absolute_difference_in_changes_between_members_as_percent_of_their_mean_size": 15.4}, "TASK against HSE06": {"on_each_member's_sign": {"agree": 2, "disagree": 0}, "on_each_pair's_order": {"agree": 1, "disagree": 0}, "mean_difference": 0.015, "mean_absolute_difference_as_percent_of_the_mean_size": 5.5, "mean_absolute_difference_in_changes_between_members_as_percent_of_their_mean_size": 7.7}, "r²SCAN against HSE06": {"on_each_member's_sign": {"agree": 2, "disagree": 0}, "on_each_pair's_order": {"agree": 1, "disagree": 0}, "mean_difference": -0.005, "mean_absolute_difference_as_percent_of_the_mean_size": 1.8, "mean_absolute_difference_in_changes_between_members_as_percent_of_their_mean_size": 7.7}}}, {"quantity": "the barrier for electrons at interface 2, in eV", "methods_and_checks": ["Plane-wave PAW DFT, with waves that fade out about a cutoff of 510 eV and end at 561, the one k-point (¼, ¼, ¼) and 0.01 eV of Gaussian smearing. The meta-GGA r²SCAN and the screened hybrid HSE06 each relaxed all the atoms, at a fixed lattice. A layer's band edges are calculated apart, in the same functional on a k-mesh, and lined up by the potential at its inner atoms. They are the bulk material's, and lack a thin layer's confinement, though a monolayer's are those of the lone sheet. A crystal's have r²SCAN's shift from spin–orbit coupling, which nothing else has, and a glass's lie in the tails of its bands. Against 7 measured valence offsets of heterojunctions, HSE06 was 0.12 eV off on average (23% of their size). That missed our marks, but beat predicting no change between like cases."], "members": [{"member": "25% (from GaN into Al₀.₂₅Ga₀.₇₅N)", "HSE06": 0.29, "HISS": 0.3, "TASK": 0.35, "r²SCAN": 0.32}, {"member": "50% (from GaN into Al₀.₅Ga₀.₅N)", "HSE06": 0.59, "HISS": 0.62, "TASK": 0.71, "r²SCAN": 0.65}], "agreement": {"margin": 0.05, "HISS against HSE06": {"on_each_member's_sign": {"agree": 2, "disagree": 0}, "on_each_pair's_order": {"agree": 1, "disagree": 0}, "mean_difference": 0.02, "mean_absolute_difference_as_percent_of_the_mean_size": 4.5, "mean_absolute_difference_in_changes_between_members_as_percent_of_their_mean_size": 6.7}, "TASK against HSE06": {"on_each_member's_sign": {"agree": 2, "disagree": 0}, "on_each_pair's_order": {"agree": 1, "disagree": 0}, "mean_difference": 0.09, "mean_absolute_difference_as_percent_of_the_mean_size": 20.5, "mean_absolute_difference_in_changes_between_members_as_percent_of_their_mean_size": 20.0}, "r²SCAN against HSE06": {"on_each_member's_sign": {"agree": 2, "disagree": 0}, "on_each_pair's_order": {"agree": 1, "disagree": 0}, "mean_difference": 0.045, "mean_absolute_difference_as_percent_of_the_mean_size": 10.2, "mean_absolute_difference_in_changes_between_members_as_percent_of_their_mean_size": 10.0}}}]}